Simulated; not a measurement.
{"material": "amorphous Si₆₆B₁₉Ge₁₅ oxide", "nominal_atomic_percent": {"B": 6.54, "Ge": 5.16, "O": 65.58, "Si": 22.72}, "how_its_cells_were_made": "The learned potential PET-MAD-S 1.6 cooled 6 melts of about 99 atoms (starting temperature 4200 to 4500 K) at 110 to 120 K/ps, with its pressure corrected to DFT's, to 45% of their starting temperature, and then to 300 K in a few ps. VASP, in r²SCAN+rVV10 without spin, then relaxed each glass's atoms and volume at 0 K. Springs kept the hot anions from pairing. So fast a quench leaves more disorder than a real glass has, and the composition may really crystallise or unmix.", "cell": "Number 1 of 6. One cell's values scatter about the glass's.", "atoms_in_the_cell": {"B": 6, "Ge": 5, "O": 65, "Si": 23}, "structure": {"method": "A learned potential's quench, last relaxed in r²SCAN+rVV10 by our DFT code.", "cubic_cell_side_angstrom": 11.628, "positions_angstrom": {"B": [[9.42, 0.86, 2.7], [7.55, 8.6, 4.24], [0.17, 6.15, 0.22], [7.92, 1.92, 9.84], [8.79, 0.8, 6.49], [7.78, 3.62, 7.97]], "Ge": [[0.15, 2.1, 2.96], [2.04, 0.72, 5.09], [7.85, 5.9, 3.82], [5.88, 2.32, 11.41], [10.77, 7.05, 9.37]], "O": [[3.59, 11.59, 7.63], [4.73, 4.01, 5.45], [5.74, 10.6, 6.45], [9.33, 9.97, 9.48], [6.79, 5.66, 5.19], [9.16, 0.03, 7.51], [5.02, 7.5, 10.03], [6.74, 10.82, 1.09], [11.26, 3.13, 4.25], [3.24, 5.61, 10.49], [5.77, 2.41, 1.51], [2.43, 7.96, 9.66], [0.51, 6.48, 1.51], [1.99, 7.58, 3.44], [8.89, 4.39, 8.05], [3.72, 6.34, 8.03], [5.07, 8.16, 6.8], [11.2, 7.1, 11.07], [7.72, 2.4, 8.59], [4.66, 5.19, 1.04], [9.17, 2.12, 6.16], [1.64, 1.34, 8.74], [6.34, 0.51, 3.29], [8.8, 11.29, 2.56], [7.34, 8.63, 5.57], [8.28, 7.57, 3.69], [5.88, 7.54, 0.89], [7.22, 9.09, 8.08], [11.59, 5.81, 4.01], [2.41, 8.39, 7.07], [9.2, 4.82, 4.03], [10.64, 1.04, 2.16], [11.15, 2.94, 8.34], [4.25, 2.11, 3.57], [5.07, 1.48, 6.04], [8.42, 0.68, 10.02], [1.57, 10.31, 8.69], [6.68, 4.02, 7.27], [0.48, 2.4, 10.81], [0.42, 4.9, 11.37], [3.49, 6.6, 5.41], [11.15, 5.51, 8.69], [7.92, 0.4, 5.47], [2.61, 2.34, 5.55], [6.9, 5.56, 2.38], [1.16, 0.09, 6.46], [10.93, 0.51, 9.41], [0.64, 3.21, 1.74], [0.08, 8.2, 8.46], [10.76, 4.66, 6.25], [7.03, 3.06, 4.81], [4.68, 6.84, 3.09], [4.87, 9.73, 11.37], [7.52, 2.64, 10.95], [4.38, 0.17, 1.59], [2.67, 3.53, 0.26], [4.93, 3.54, 10.63], [9.07, 7.42, 9.17], [1.23, 0.87, 3.58], [2.44, 5.28, 3.21], [7.26, 8.72, 10.63], [7.03, 9.56, 3.42], [8.85, 1.89, 3.4], [5.45, 0.69, 10.89], [3.49, 11.31, 5.03]], "Si": [[5.31, 11.14, 0.39], [6.35, 9.13, 6.73], [3.88, 4.48, 11.44], [8.21, 8.79, 9.33], [6.32, 4.22, 5.72], [3.26, 6.59, 3.82], [5.77, 8.38, 11.15], [10.49, 4.33, 7.81], [10.7, 4.61, 4.64], [4.17, 2.52, 5.15], [5.54, 6.27, 1.83], [3.61, 6.86, 9.56], [4.51, 11.6, 6.29], [3.67, 7.39, 6.79], [5.14, 1.3, 2.52], [8.15, 1.92, 4.84], [1.11, 6.26, 2.98], [9.48, 11.51, 9.09], [7.23, 10.93, 2.63], [1.05, 3.49, 0.21], [1.99, 0.01, 7.89], [0.22, 1.84, 9.32], [1.61, 8.71, 8.47]]}}, "density": {"method": "The volume that VASP's r²SCAN+rVV10 gave after the learned potential's quench.", "known_error": "It was 4% from the measured density (root mean square) in 45 oxide glasses and dense films.", "g_per_cm3": 2.23}, "thermal_conductivity": {"method": "Calculated by the harmonic theory of Allen and Feldman, in r²SCAN+rVV10 without spin, by our plane-wave PAW DFT code. That relaxed the cell's atoms again at its volume, to 0.003 eV/Å, and found its force constants by perturbation theory, at 500 eV and Γ. They were interpolated to 4×4×4 wavevectors, with the long-ranged forces of the Born charges. A mode's diffusivity sums its couplings to the others by the heat flux, and we gave that sum's delta function a Gaussian's standard deviation of 1.5 meV, which is four spacings of the lower half of the modes. The modes have Bose–Einstein statistics, and the structure is frozen at every temperature. Anharmonicity, the long free paths of sound waves, any electrons' heat and a film's interfaces are left out.", "known_error": "It usually reads low, and it failed its check on films. For about 55 bulk oxide glasses at room temperature, it gave a median 0.8 of the measured value, and 0.65 to 1.1 for eight in ten. About a quarter of those were measured as diffusivities, which we multiplied by our own heat capacities. For 19 oxide and nitride films the median was 0.8 too, but that range was 0.5 to 1.6, and it predicted the changes between one laboratory's films no better than assuming none. In–Zn and In–Ga–Zn oxides read 0.45 to 0.75, and no oxide of Hf or Zr could be checked. Other temperatures are nearly unchecked, and the cold values can be much lower still, as Si₃N₄'s was at 100 K.", "at_300_k_w_per_m_k": 0.669, "along_x_y_and_z_at_300_k_w_per_m_k": [0.608, 0.645, 0.753], "by_temperature_w_per_m_k": {"100 K": 0.379, "150 K": 0.494, "200 K": 0.571, "250 K": 0.627, "300 K": 0.669, "400 K": 0.728, "500 K": 0.766, "600 K": 0.792}}, "dielectric_response": {"method": "Perturbation theory in r²SCAN+rVV10 by our DFT code, on a shifted 2×2×2 mesh, with the ions' part from the harmonic modes at Γ. One soft mode can dominate that part in a cell.", "known_error": "These weren't themselves checked against measurements. In 356 oxide cells both constants were a median 2% above those of a method in VASP, whose static constant erred by about 25% against measured oxides. That one was 1.6 to 1.8 times too high for five of nine films with much La or Zr, and only 0.4 to 0.6 of the four highest measured constants, those of Nb₂O₅, SrTa₂O₆, LaLuO₃ and a bismuth borate.", "electronic_dielectric_constant": 2.1, "static_dielectric_constant": 3.61, "mean_born_charges_e": {"B": 2.16, "Ge": 3.13, "O": -1.57, "Si": 3.18}}, "run_times": ["r²SCAN+rVV10 relaxation, perturbation theory with a field and Allen–Feldman sums in our DFT code (99 atoms): 479 s on 16 vCPUs (AMD EPYC)."]}